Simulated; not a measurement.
{"reaction": "[MnF₂(H₂O)₄] + F⁻ ⇌ [MnF₃(H₂O)₃]⁻ + H₂O", "what": "Binding of F⁻, to give Mn(II) with 3 × fluoride, at a net charge of −1", "ligand": {"name": "fluoride", "as_a_neutral_molecule": "HF", "SMILES_without_its_movable_protons,_and_with_its_donors_numbered": "[F-:1]"}, "about": "An equilibrium in water at 25 °C and infinite dilution, of the sort that decides what wet etches, cleans and polishes dissolve and keep in solution. A complex here has one central atom, and is given in its lowest form found, with whatever number of bound waters that has. Ions and ligands are crossed to fill series, so many of these species would really precipitate, polymerise or react further, or form too slowly to be seen, and none of that is considered.", "series": ["Binding of F⁻, to give M(II) with 3 × fluoride, at a net charge of −1", "Binding of L, with a charge of −1, to give Mn(II) with 3 × L, at a net charge of −1", "Binding of F⁻, to give Mn(II) with n × fluoride, at a net charge of +2 − n"], "method": {"solvent": "There are two models of the water, both inside a continuum. The fuller one gives each solute 12 explicit outer waters, beyond any that are bound to its centre. The other has no outer waters. The continuum has no hydrogen bonds, and hydrates small or highly charged ions too weakly, so without outer waters a reaction that neutralises charge is often too favourable by many powers of ten.", "structures": "The learned potential OrbMol-v2, with a cheap continuum and corrections from DFT, searched the number of bound waters, the donors, the protons' places, the shape and the conformation. The lowest forms were then relaxed in B3LYP-D4 by PySCF, in C-PCM water with SMD's radii, with def2-SVP on H to F, def2-TZVP on heavier atoms (less the main groups' f functions), and diffuse functions on N, chalcogens and halogens. They were ranked by their free energy in ωB97M-V, the main method, less 8 kJ/mol for each bound water, which is our estimate of its gain from outer waters. The lowest was given outer waters, as were any close second and any likely form with one or two more bound waters, which may last only among outer ones. The lowest of those was then taken, by that method and the potential's vibrations, or by DFT's own where those were in doubt. It's used in every method. The model with no outer waters uses the form from which that cluster was begun, which needn't be its own lowest. Except under its clusters, a species is described below as it is with no outer waters.", "outer_waters": "The learned potential searched about 250 arrangements of the outer waters on that form, and B3LYP-D4 relaxed the whole of the likeliest cluster in which the solute keeps its protons and ligands. Its vibrations are from one-sided differences of DFT's forces, less the potential's estimate of their anharmonic error. A solute X has the chemical potential of X(H₂O)₁₂, less that of (H₂O)₁₂ at a twelfth of the liquid's concentration. One minimum so stands for the liquid's many arrangements. Bound waters may come off as it relaxes, which leaves more than 12 outer ones, and those further ones are subtracted at water's own chemical potential. The solute's conformation isn't searched again among the waters, so it may keep an inner hydrogen bond that they would really open. A free ligand, or an ion with only water's ligands, usually has the mean of two or three independent searches. Any CCSD(T) value with outer waters is ωB97M-V's, plus what CCSD(T) changes in the reaction without them, in which each proton is for this counted as H₃O⁺ less H₂O. There is none if a species has another form among the waters.", "free_energies": "All methods share the terms for nuclear motion: a rigid rotor with B3LYP-D4's unscaled harmonic vibrations, from differences of its forces, with Grimme's free-rotor entropy for modes under about 100 cm⁻¹. Small imaginary wavenumbers, which waters' nearly free turns often give, count as real. The terms include the spin's multiplicity and the symmetry number, which for a complex and its clusters is that of its donors on the nearest ideal polyhedron, halved if it's chiral and its ligand isn't. A linear complex has the whole molecule's, if that is larger. Other forms, conformers and orbital degeneracy aren't counted. Solutes are at 1 mol/L, and water is the pure liquid.", "stand_ins": "So it searched again, with a closed-shell element standing in for the centre, for the forms and outer waters of [MnF₃(H₂O)₃]⁻. DFT relaxed both results with the real element, and the second was taken if it was clearly lower or a new form.", "energies": "Final energies are single points by PySCF, in the def2-TZVPD basis with density fitting, in SMD's continuum of water at 25 °C, with SMD18's radii for Br and I and at least 2 Å for each metal. Elements past Kr have def2's scalar-relativistic core potentials, and there is no other relativity, no spin–orbit coupling and no counterpoise correction. The second continuum is C-PCM, with 1.2 times the van der Waals radii (1.32 Å for H, and at least 2.4 Å for metals) and no surface tensions. The values in a vacuum are on the same structures. There most ions with two or more negative charges don't bind their last electrons, which only the basis holds in. Open shells are unrestricted. Several fillings of the centre's open shell were tried where its levels lie close.", "water": "With outer waters, a water molecule's chemical potential is the step from (H₂O)₁₂ to (H₂O)₁₃, by the means of about 16 searches of each. Without them, it's that of one molecule in the continuum, at 55.34 mol/L.", "properties": "Charges, spins and Wiberg's bond orders are of ωB97M-V's orbitals in SMD, in intrinsic atomic orbitals that are built on the free atoms' Hartree–Fock orbitals. The frontier levels are that calculation's too, where the lowest empty one is often a diffuse state, and the dipole is about the centre of mass.", "tests": "Of 464 species that were searched again with twice the starts, 13 came out over 14 kJ/mol lower with outer waters, which is 2.5 powers of ten in a constant, and 13 as much higher. The largest fall was 25 kJ/mol. Of 925 searches of outer waters on ions that had several, 1 ended over 25 kJ/mol above their middle one, or the lower of two. Such a stray is left out, but wouldn't be noticed in a complex with a ligand, which nearly always has only one. In 189 reactions with no outer waters, ωB97M-V/def2-QZVPPD was 2.9 kJ/mol from the main method on average (4.2% of their free energies' mean size). In 189 reactions with no outer waters, ωB97M-V by Psi4 was 0.9 kJ/mol from the main method on average (1.3% of their free energies' mean size).", "runs": "The runs below include those on rival forms, whose warnings needn't apply to the forms that are used."}, "results": [{"model": "with 12 outer waters", "equation": "[MnF₂(H₂O)₄] + F⁻ ⇌ [MnF₃(H₂O)₃]⁻ + H₂O", "known_error": "Against 553 binding constants that were measured, or follow from measured constants, ωB97M-V's values with 12 outer waters were 2.5 powers of ten off on average (50% of their mean size), with a mean error of +1.8. The other methods' average misses were: PBE0-D3(BJ) 3.3, r²SCAN-D4 2.9, CCSD(T) 2.5 (on 131). Between like-charged cases that differ only in the ion or the ligand, the 2741 changes were off by 67% of their measured mean size, and 92% of the 1754 of a power of ten or more had the right sign. Within one oxidation state, the 2708 changes were off by 67% of their measured mean size, and 92% of the 1736 of a power of ten or more had the right sign. The check of ωB97M-V, whose marks were 2 powers of ten, 50% and 85%, was missed. For the 270 with a ligand that we class, like this one, as binding by one donor, the mean error was +0.3, with a standard deviation of 1.9. For the 16 with this case's charges, the mean error was −0.1, with a standard deviation of 2.0. For the 22 with this ion, the mean error was +1.9, with a standard deviation of 3.3. For the 44 with this ligand, the mean error was +0.1, with a standard deviation of 1.5.", "scatter": "Independent searches of one solute's outer waters scatter by about 6 kJ/mol, which here is a standard deviation of about 1.5 in the value.", "log₁₀ K of binding": {"ωB97M-V": -3.3, "PBE0-D3(BJ)": -3.7, "r²SCAN-D4": -3.4}, "agreement": "The 3 methods agree in sign, and span 0.4, or 12% of ωB97M-V's value. They share the structures and the model of the water, whose errors aren't in that spread."}, {"model": "with no outer waters", "equation": "[MnF₂(H₂O)₄] + F⁻ ⇌ [MnF₃(H₂O)₃]⁻ + H₂O", "known_error": "Against 553 binding constants that were measured, or follow from measured constants, ωB97M-V's values with no outer waters were 9.3 powers of ten off on average (185% of their mean size), with a mean error of +9.3. The other methods' average misses were: PBE0-D3(BJ) 10.0, r²SCAN-D4 10.1, LC-ωPBE-D3(BJ) 10.4, CCSD(T) 9.1 (on 188). Between like-charged cases that differ only in the ion or the ligand, the 2741 changes were off by 121% of their measured mean size, and 93% of the 1754 of a power of ten or more had the right sign. Within one oxidation state, the 2708 changes were off by 120% of their measured mean size, and 93% of the 1736 of a power of ten or more had the right sign. The check of ωB97M-V, whose marks were 2 powers of ten, 50% and 85%, was missed. For the 270 with a ligand that we class, like this one, as binding by one donor, the mean error was +6.9, with a standard deviation of 5.1. For the 16 with this case's charges, the mean error was +8.7, with a standard deviation of 4.2. For the 22 with this ion, the mean error was +7.7, with a standard deviation of 5.3. For the 44 with this ligand, the mean error was +14.4, with a standard deviation of 3.7.", "log₁₀ K of binding": {"ωB97M-V": 8.4, "PBE0-D3(BJ)": 8.7, "r²SCAN-D4": 10.0, "LC-ωPBE-D3(BJ)": 7.7}, "agreement": "The 4 methods agree in sign, and span 2.3, or 27% of ωB97M-V's value. They share the structures and the model of the water, whose errors aren't in that spread.", "in_another_continuum": {"ωB97M-V in C-PCM": 8.7}}], "free_energy's_parts_kJ_per_mol": {"ωB97M-V energy in a vacuum": -203.5, "ωB97M-V SMD solvation": 151.8, "B3LYP-D4 nuclear motion, with spin and symmetry": 3.8, "total with no outer waters": -47.9, "ωB97M-V change to the model with outer waters": 66.9, "total with 12 outer waters": 19.0}, "species": [{"species": "[MnF₂(H₂O)₄]", "spin": "sextet", "spins_tried": ["sextet"], "ωB97M-V_⟨S²⟩": 8.752, "coordination_number": 6, "shape": "octahedral", "opposite_each_other": ["F and F", "H₂O and H₂O", "H₂O and H₂O"], "bonds_to_the_centre": [{"donor": "F", "B3LYP-D4_lengths_Å": [2.009, 2.009], "ωB97M-V_bond_orders": [0.24, 0.24]}, {"donor": "H₂O", "B3LYP-D4_lengths_Å": [2.309, 2.311, 2.314, 2.316], "ωB97M-V_bond_orders": [0.12, 0.12, 0.12, 0.12]}], "ωB97M-V_charges_e": {"Mn": 1.45, "F, on average": -0.85, "H₂O, on average": 0.06}, "ωB97M-V_spin_on_the_centre": 4.79, "most_positive_proton": {"on": "O", "ωB97M-V_charge_e": 0.426, "B3LYP-D4_bond_length_Å": 0.971}, "ωB97M-V_levels_eV": {"highest filled": -8.405, "lowest empty": 0.59}, "ωB97M-V_dipole_D": 5.13, "ωB97M-V_SMD_solvation_energy_kJ_per_mol": -169.9, "B3LYP-D4_zero_point_energy_kJ_per_mol": 254.6, "symmetry_number": 8, "searched": {"relaxations by the learned potential": 264, "constitutions ranked by DFT": 14, "forms that DFT began to relax": 8}, "other_forms": [{"form": "[MnF₂(H₂O)₃]", "spin": "sextet", "shape": "trigonal bipyramidal", "donors": {"F": 2, "H₂O": 3}, "free_energy_above_it_with_no_outer_waters_kJ_per_mol": {"ωB97M-V": -1.0, "PBE0-D3(BJ)": -5.8, "r²SCAN-D4": -0.6, "LC-ωPBE-D3(BJ)": -6.9}}, {"form": "[MnF₂(H₂O)₂]", "spin": "sextet", "shape": "tetrahedral", "donors": {"F": 2, "H₂O": 2}, "free_energy_above_it_with_no_outer_waters_kJ_per_mol": {"ωB97M-V": 4.8, "PBE0-D3(BJ)": -4.5, "r²SCAN-D4": 5.5, "LC-ωPBE-D3(BJ)": -7.2}}], "forms_compared_with_outer_waters": {"about": "Each is from its own search, and as DFT left it. Their free energies are by ωB97M-V and the learned potential's vibrations, and are unsure by about 10 kJ/mol. ", "forms": [{"form": "[MnF₂(H₂O)₄]", "spin": "sextet", "shape": "octahedral", "donors": {"F": 2, "H₂O": 4}, "free_energy_kJ_per_mol": 0}, {"form": "[MnF₂(H₂O)₃]", "spin": "sextet", "shape": "trigonal bipyramidal", "donors": {"F": 2, "H₂O": 3}, "free_energy_kJ_per_mol": 16}]}, "its_clusters_with_outer_waters": [{"hydrogen_bonds_given_to_the_outer_waters": 7, "hydrogen_bonds_taken_from_them": 6, "ωB97M-V_charge_on_them_e": 0.06, "B3LYP-D4_bonds_to_the_centre_Å": {"F": [2.114, 2.116], "H₂O": [2.227, 2.232, 2.273, 2.279]}, "ωB97M-V_chemical_potential_less_that_with_no_outer_waters_kJ_per_mol": -48.7}]}, {"species": "F⁻", "spin": "singlet", "ωB97M-V_most_negative_donor's_charge_e": -1.0, "ωB97M-V_levels_eV": {"highest filled": -10.196, "lowest empty": 3.901}, "ωB97M-V_dipole_D": 0.0, "ωB97M-V_SMD_solvation_energy_kJ_per_mol": -358.7, "B3LYP-D4_zero_point_energy_kJ_per_mol": 0.0, "symmetry_number": 1, "its_clusters_with_outer_waters": [{"hydrogen_bonds_given_to_the_outer_waters": 0, "hydrogen_bonds_taken_from_them": 5, "ωB97M-V_charge_on_them_e": -0.36, "ωB97M-V_chemical_potential_less_that_with_no_outer_waters_kJ_per_mol": -73.5}, {"hydrogen_bonds_given_to_the_outer_waters": 0, "hydrogen_bonds_taken_from_them": 4, "ωB97M-V_charge_on_them_e": -0.35, "ωB97M-V_chemical_potential_less_that_with_no_outer_waters_kJ_per_mol": -68.4}, {"hydrogen_bonds_given_to_the_outer_waters": 0, "hydrogen_bonds_taken_from_them": 4, "ωB97M-V_charge_on_them_e": -0.33, "ωB97M-V_chemical_potential_less_that_with_no_outer_waters_kJ_per_mol": -70.5}]}, {"species": "[MnF₃(H₂O)₃]⁻", "spin": "sextet", "spins_tried": ["sextet"], "ωB97M-V_⟨S²⟩": 8.752, "coordination_number": 6, "shape": "distorted octahedral", "opposite_each_other": ["F and H₂O", "F and H₂O", "F and H₂O"], "bonds_to_the_centre": [{"donor": "F", "B3LYP-D4_lengths_Å": [2.044, 2.045, 2.047], "ωB97M-V_bond_orders": [0.23, 0.23, 0.23]}, {"donor": "H₂O", "B3LYP-D4_lengths_Å": [2.39, 2.39, 2.394], "ωB97M-V_bond_orders": [0.1, 0.1, 0.1]}], "ωB97M-V_charges_e": {"Mn": 1.45, "F, on average": -0.83, "H₂O, on average": 0.01}, "ωB97M-V_spin_on_the_centre": 4.78, "most_positive_proton": {"on": "O", "ωB97M-V_charge_e": 0.419, "B3LYP-D4_bond_length_Å": 0.97}, "ωB97M-V_levels_eV": {"highest filled": -8.829, "lowest empty": 0.718}, "ωB97M-V_dipole_D": 12.84, "ωB97M-V_SMD_solvation_energy_kJ_per_mol": -346.0, "B3LYP-D4_zero_point_energy_kJ_per_mol": 198.0, "symmetry_number": 3, "searched": {"relaxations by the learned potential": 704, "constitutions ranked by DFT": 27, "forms that DFT began to relax": 25}, "other_forms": [{"form": "[MnF₃(H₂O)₂]⁻", "spin": "sextet", "shape": "trigonal bipyramidal", "donors": {"F": 3, "H₂O": 2}, "free_energy_above_it_with_no_outer_waters_kJ_per_mol": {"ωB97M-V": -14.1, "PBE0-D3(BJ)": -15.9, "r²SCAN-D4": -9.0, "LC-ωPBE-D3(BJ)": -20.1}}, {"form": "[MnF₃(H₂O)]⁻", "spin": "sextet", "shape": "tetrahedral", "donors": {"F": 3, "H₂O": 1}, "free_energy_above_it_with_no_outer_waters_kJ_per_mol": {"ωB97M-V": -15.2, "PBE0-D3(BJ)": -21.5, "r²SCAN-D4": -9.7, "LC-ωPBE-D3(BJ)": -27.2}}], "B3LYP-D4_harmonic_wavenumbers_cm⁻¹": "66i 60i 66 69 70 89 98 100 116 166 168 211 270 277 286 363 366 373 375 378 388 578 583 593 1566 1566 1570 3611 3624 3627 3812 3813 3813", "B3LYP-D4_atoms_Å": "Mn 0.000 0.000 0.000; F -0.425 0.067 -1.998; F 1.299 1.548 0.323; F 1.132 -1.687 0.233; O -0.116 0.542 2.329; O -1.515 -1.779 0.502; O -1.946 1.366 -0.237; H -1.865 1.118 -1.179; H 0.497 1.256 2.057; H -0.689 -2.295 0.596; H -2.770 0.952 0.065; H -1.899 -1.750 1.392; H -0.931 0.995 2.597", "forms_compared_with_outer_waters": {"about": "Each is from its own search, and as DFT left it. Their free energies are by ωB97M-V and the learned potential's vibrations, and are unsure by about 10 kJ/mol. ", "forms": [{"form": "[MnF₃(H₂O)₃]⁻", "spin": "sextet", "shape": "octahedral", "donors": {"F": 3, "H₂O": 3}, "free_energy_kJ_per_mol": 0}, {"form": "[MnF₃(H₂O)₂]⁻", "spin": "sextet", "shape": "square pyramidal", "donors": {"F": 3, "H₂O": 2}, "free_energy_kJ_per_mol": 13}]}, "its_clusters_with_outer_waters": [{"hydrogen_bonds_given_to_the_outer_waters": 6, "hydrogen_bonds_taken_from_them": 8, "ωB97M-V_charge_on_them_e": -0.22, "B3LYP-D4_bonds_to_the_centre_Å": {"F": [2.055, 2.102, 2.117], "H₂O": [2.287, 2.317, 2.343]}, "ωB97M-V_chemical_potential_less_that_with_no_outer_waters_kJ_per_mol": -61.6}], "the_first_cluster's_B3LYP-D4_atoms_Å": "Mn 0.000 0.000 0.000; F 0.078 -1.035 -1.845; F 1.692 1.216 -0.280; F 1.098 -1.442 0.967; O -0.522 1.269 1.830; O -1.960 -1.088 0.586; O -1.257 1.594 -1.170; H -0.952 1.534 -2.106; H -0.752 2.191 1.553; H -1.916 -2.076 0.513; H -2.190 1.266 -1.177; H -2.172 -0.903 1.530; H -1.278 0.913 2.349; O -0.954 3.691 0.630; H 0.024 3.841 0.606; H -1.120 3.108 -0.143; O -0.141 0.880 -3.596; H -0.770 0.640 -4.293; H -0.031 0.059 -3.046; O -0.079 -1.328 4.421; H 0.593 -0.667 4.147; H 0.034 -2.086 3.796; O 3.521 0.549 1.499; H 2.868 0.788 0.789; H 4.111 1.316 1.562; O -3.707 0.393 -0.890; H -3.188 -0.272 -0.374; H -4.011 -0.079 -1.680; O 1.799 3.715 0.602; H 1.796 2.781 0.271; H 2.028 3.649 1.557; O -2.257 -0.311 3.202; H -3.021 -0.166 3.778; H -1.530 -0.696 3.765; O 0.255 -3.293 2.507; H 0.622 -2.591 1.891; H -0.524 -3.620 2.020; O 1.600 0.838 3.504; H 0.839 1.035 2.905; H 2.330 0.619 2.879; O 0.034 -3.621 -1.653; H -0.273 -3.978 -2.500; H 0.061 -2.631 -1.777; O -1.687 -3.786 0.423; H -2.472 -4.308 0.200; H -1.092 -3.830 -0.374; O 2.392 3.511 3.354; H 2.101 2.586 3.537; H 1.797 4.068 3.878"}], "run_times": ["a search by a learned potential (OrbMol-v2, with a cheap continuum), with single points by B3LYP-D4 in C-PCM water in PySCF, 3 runs (3 to 15 atoms): 18 to 121 s each on 8 vCPUs (AMD EPYC, Intel Xeon).", "relaxation of the likeliest forms by B3LYP-D4 in C-PCM water, in PySCF, 6 runs (10 to 15 atoms): 217 to 492 s each on 8 vCPUs (AMD EPYC, Intel Xeon).", "a search by a learned potential (OrbMol-v2, with a cheap continuum), with single points and forces by B3LYP-D4 in C-PCM water in PySCF, 2 runs (13 to 15 atoms): 177 to 218 s each on 8 vCPUs (AMD EPYC, Intel Xeon).", "relaxation of the likeliest forms by B3LYP-D4 in C-PCM water, in PySCF (3 atoms): 17 s on 4 vCPUs (AMD EPYC).", "vibrations by B3LYP-D4 in C-PCM water, in PySCF, 4 runs (3 to 10 atoms): 5 to 233 s each on 4 vCPUs (AMD EPYC).", "def2-TZVPD single points in PySCF, in four functionals in SMD water, and in ωB97M-V also in C-PCM and a vacuum, 12 runs (1 to 15 atoms): 8 to 407 s each on 4 vCPUs (AMD EPYC, Intel Xeon).", "vibrations by B3LYP-D4 in C-PCM water, in PySCF, 3 runs (12 to 15 atoms): 92 to 232 s each on 16 vCPUs (AMD EPYC, Intel Xeon).", "a search of outer waters by a learned potential (OrbMol-v2, with a cheap continuum), 7 runs (37 to 51 atoms): 409 to 1,003 s each on 32 vCPUs (AMD EPYC, Intel Xeon).", "relaxation with outer waters by B3LYP-D4 in C-PCM water, in PySCF, 9 runs (37 to 51 atoms): 219 to 1,075 s each on 16 vCPUs (AMD EPYC, Intel Xeon).", "def2-TZVPD single points in PySCF, in three functionals in SMD water, 4 runs (46 to 51 atoms): 947 to 1,254 s each on 16 vCPUs (AMD EPYC, Intel Xeon).", "vibrations with outer waters by B3LYP-D4 in C-PCM water, in PySCF, 9 runs (37 to 51 atoms): 590 to 1,649 s each on 32 vCPUs (AMD EPYC, Intel Xeon).", "single point by B3LYP-D4 in C-PCM water, in PySCF (1 atoms): 10 s on 4 vCPUs (AMD EPYC).", "def2-TZVPD single points in PySCF, in three functionals in SMD water, 3 runs (37 atoms): 510 to 528 s each on 8 vCPUs (AMD EPYC).", "a search by a learned potential (OrbMol-v2, with a cheap continuum and a closed-shell stand-in for the centre), with single points by B3LYP-D4 in C-PCM water in PySCF (10 atoms): 84 s on 8 vCPUs (Intel Xeon).", "a search by a learned potential (OrbMol-v2, with a cheap continuum and a closed-shell stand-in for the centre), with single points and forces by B3LYP-D4 in C-PCM water in PySCF (13 atoms): 139 s on 8 vCPUs (AMD EPYC).", "a search of outer waters by a learned potential (OrbMol-v2, with a cheap continuum), with a closed-shell stand-in for the centre, 2 runs (46 to 49 atoms): 773 to 869 s each on 32 vCPUs (Intel Xeon)."]}